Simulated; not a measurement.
{"formula": "K3LiNp2Se6", "space_group": "C2/m", "property": "refractive index and optical absorption", "method": {"name": "r²SCAN+rVV10 by independent particles, moved to HSE06's gap, without excitons, local fields, phonons or spin–orbit coupling", "program": "dft", "known_error": "We have no test on magnets, and in our tests on 54 other crystals with direct gaps over 1.2 eV, it missed the refractive index measured below the gap by 3% on average."}, "notes": ["In a magnet one shift for all transitions is crude, and those within an ion's own shell, which colour many such crystals, are missing. With Np, spin–orbit coupling could lower the edge by anything from almost nothing to about 1.2 eV, and no value from this spectrum is corrected for that. If p, d or f levels of Np form a band edge, spin–orbit coupling mixes them, which can brighten a weak or forbidden transition, though not one that parity forbids, and can shrink the spread between polarisations. r²SCAN+rVV10 misplaces the f levels of Np, so the transitions from or to them are unreliable.", "Spin–orbit coupling, which is left out, splits a partly filled f shell, and may change the gap and this spectrum markedly.", "The onsets share the error of HSE06's gap. We have no test on such magnets, and in our tests on four magnetic dioxides of actinides HSE06 missed the measured gap by 0.3 eV on average.", "The remaining notes are on the crystal's structure and ground state.", "A partly filled 5f shell has several states in r²SCAN, and a calculation can end in one that is up to 0.1 eV per atom above the lowest, with another gap and another ranking of the magnetic orders.", "The ground state's moments on neptunium are the spins alone, without the orbital moments that spin–orbit coupling brings. The real moments on neptunium, and their order, may be quite different, or they may vanish.", "r²SCAN puts the filled 5f levels of neptunium too high and the empty ones too low, so the real gap may be much wider than r²SCAN's.", "With spin–orbit coupling a gap in r²SCAN+rVV10 is usually too narrow, so it needn't be nearer the real one than the gap without.", "r²SCAN+rVV10 can choose the wrong magnetic order, or give one to a crystal that really has none."], "caution": "The crystal's structure or ground state is in some doubt; see the notes after the results.", "structure": {"cell": {"a": 7.261, "b": 12.582, "c": 7.876, "beta": 107.76}, "sites": [["K", "2a", 0, 0, 0], ["K", "4g", 0, 0.3398, 0], ["Li", "2d", 0, 0.5, 0.5], ["Np", "4h", 0, 0.1673, 0.5], ["Se", "4i", 0.2242, 0, 0.703], ["Se", "8j", 0.2415, 0.3273, 0.7067]], "relaxed_in": "r²SCAN+rVV10", "starting_structure": "a calculated one from the Alexandria database"}, "values": {"refractive_index_at_long_wavelengths": 2.28, "electronic_permittivity": 5.21, "refractive_index_at_589_nm": 2.48, "refractive_index_at_589_nm_by_polarisation": {"perpendicular to the ab plane": 2.29, "at 25° from b": 2.56, "at 25° from a": 2.59}, "birefringence_at_long_wavelengths": 0.176, "birefringence_at_589_nm": 0.301, "abbe_number": null, "onset_of_direct_absorption_at_1_per_μm_eV": 2.34, "onset_above_band_gap_eV": 0.05, "onset_of_direct_absorption_at_10_per_μm_eV": 2.97, "direct_absorption_at_589_nm_per_μm": 0, "efficiency_of_an_ideal_solar_cell_0.5_μm_thick_by_direct_absorption_percent": 15.2}, "ground_state": {"method": "r²SCAN+rVV10", "program": "dft", "energy_above_hull_meV_per_atom": 2, "magnetic_order": "antiferromagnetic"}, "notes_on_the_results": {"notes": ["Every transition is moved up by 1.10 eV, which makes the least direct gap 2.29 eV, as in HSE06. That is also its band gap.", "The transition across r²SCAN+rVV10's least direct gap is forbidden or nearly so: its Kane energy 2|p|²/m is under 0.01 eV. The first transition at that point whose mean Kane energy is 1 eV or more lies 1.89 eV higher.", "Some polarisation reaches 1 per μm at 2.31 eV, and at 2.53 eV all of them do, a spread of 0.22 eV. The first polarisation lies at 31° from b and the last at 32° from c, 76° apart. In between, the strongest absorption falls back to 1.7 per μm, at 2.35 eV.", "Up to 9 eV, the mean ε₂, smoothed by 0.1 eV, has peaks of 5.1 at 4.5 eV and 5.4 at 5.3 eV.", "The mean index rises by 0.1254 from 656 to 486 nm, for an Abbe number of 11.8, which doesn't count, since the crystal absorbs at or near those wavelengths.", "Sunlight (AM1.5G) offers 9.0 mA/cm² above the band gap of 2.29 eV, of which a film 500 nm thick on a mirror, with no reflection at its front, absorbs 8.3. With only the radiative loss of a perfect absorber with that gap, a film's efficiency would be 15.2%.", "The remaining notes are on the crystal's structure and ground state.", "The ground state's band edges weren't searched for again with spin–orbit coupling, so its gap with that may be too wide."]}, "run_times": {"this_property": ["HSE06 single point with band energies, 2 runs (24 atoms, 18 k-points, bands at 6 k-points, spin-polarised): 22 to 23 min each on 32 vCPUs (AMD EPYC).", "PBEsol+U single point, 2 runs (24 atoms, 4 k-points, spin-polarised): 13 s to 2.0 min each on 4 vCPUs (AMD EPYC).", "PBEsol+U search for the lowest filling of the orbitals (24 atoms, 4 k-points, spin-polarised, light settings): 5.3 min on 4 vCPUs (AMD EPYC).", "r²SCAN+rVV10 single point with independent-particle optics, with its SCF unconverged, 2 runs (24 atoms, 90 k-points, spin-polarised): 9.7 min (1 k-point for the optics, 86 empty bands) and 11 min (169 empty bands) on 16 vCPUs (Intel Xeon).", "r²SCAN+rVV10 single point with independent-particle optics, 2 runs (24 atoms, 90 k-points, spin-polarised): 11 min (1 k-point for the optics, 86 empty bands) and 40 min (169 empty bands, k·p interpolation between the k-points) on 32 vCPUs (AMD EPYC).", "Together these used 58 vCPU-hours."]}}